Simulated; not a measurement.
{"formula": "Zr4FeZn", "space_group": "P4/mcc", "property": "electric field gradients and quadrupole couplings", "method": {"name": "r²SCAN", "program": "dft", "known_error": "In our tests on 74 crystals, none a known magnet or with a U, 83 quadrupole couplings lay typically 10% from the measured ones, but small ones can be far off, and in four salts with nearly degenerate d orbitals Fe's Mössbauer splittings were mostly 1.6 to 3 times too large."}, "notes": ["The gradients are for atoms at rest. Vzz is the tensor's principal value of largest size. A coupling is the size of eQVzz/h, for the isotope's tabulated quadrupole moment Q (Stone, IAEA, INDC(NDS)-0833, 2021).", "The gradients are those of the magnetic state, whose order, uneven filling of the orbitals or slight distortion can give a site a gradient or an asymmetry that the structure's symmetry forbids. Where it makes a site's atoms differ, the largest is given. An NQR line leaves out the hyperfine field of that order, which would split it.", "The remaining notes are on the crystal's structure and ground state.", "r²SCAN puts the magnetic metals Cr, Fe and Co too low in energy beside many of their compounds, so one that has been made can seem unstable, most of all where that element is among its competing phases.", "r²SCAN can give a metal moments that are too large, or that the real one lacks, and can choose the wrong order."], "caution": "Some of these results are doubtful; see the notes after them.", "structure": {"cell": {"a": 6.673, "c": 5.288}, "sites": [["Zr", "8m", 0.1514, 0.331, 0], ["Fe", "2a", 0, 0, 0.25], ["Zn", "2c", 0.5, 0.5, 0.25]], "relaxed_in": "r²SCAN", "starting_structure": "a calculated one from the Alexandria database"}, "values": {"sites": {"Zr": {"Vzz_1e21_V_per_m2": 6.68, "asymmetry": 0.76, "isotope": "91Zr", "quadrupole_coupling_size_MHz": 28.4, "highest_NQR_line_MHz": 7.82}, "Fe": {"Vzz_1e21_V_per_m2": -3.2, "asymmetry": 0.0}, "Zn": {"Vzz_1e21_V_per_m2": 4.2, "asymmetry": 0.0, "Vzz_axis": "along c (towards a neighbouring Zn)", "isotope": "67Zn", "quadrupole_coupling_size_MHz": 12.4, "highest_NQR_line_MHz": 3.71}}}, "ground_state": {"method": "r²SCAN", "program": "dft", "energy_above_hull_meV_per_atom": 57, "magnetic_order": "antiferromagnetic"}, "notes_on_the_results": {"notes": ["At Zr and Fe, a coarser mesh of k-points may change the gradient by up to a quarter, or by 0.04 × 10²¹ V/m² where it is small."]}, "run_times": {"this_property": ["r²SCAN single point with electric field gradients, 2 runs (24 atoms, spin-polarised): 48 s (192 k-points) and 67 s (384 k-points) on 16 vCPUs (AMD EPYC)."]}}